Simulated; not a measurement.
{"formula": "Lu5Sn3O", "space_group": "P6_3/mcm", "property": "electric field gradients and quadrupole couplings", "method": {"name": "r²SCAN", "program": "dft", "known_error": "In our tests on 74 crystals, 83 quadrupole couplings of various elements lay typically 10% from the measured ones, and within 25% four times in five, though small ones can be far off."}, "notes": ["The gradients are for atoms at rest. Vzz is the tensor's principal value of largest size. A coupling is the size of eQVzz/h, for the isotope's tabulated quadrupole moment Q (Stone, IAEA, INDC(NDS)-0833, 2021). A site's number counts its element's sites in the structure's order.", "Spin–orbit coupling is left out, which can move the gradients at and beside Lu and Sn. In our tests it moved some heavy elements' by next to nothing, and Bi's in Bi₂Se₃ by over half."], "caution": "Some of these results are doubtful; see the notes after them.", "values": {"sites": {"Lu1": {"Vzz_1e21_V_per_m2": -4.14, "asymmetry": 0.0, "isotope": "175Lu", "quadrupole_coupling_size_MHz": 349, "highest_NQR_line_MHz": 74.8}, "Lu2": {"Vzz_1e21_V_per_m2": -9.75, "asymmetry": 0.07, "isotope": "175Lu", "quadrupole_coupling_size_MHz": 823, "highest_NQR_line_MHz": 176}, "Sn": {"Vzz_1e21_V_per_m2": 10.2, "asymmetry": 0.1}, "O": {"Vzz_1e21_V_per_m2": 1.04, "asymmetry": 0.0, "Vzz_axis": "along c", "isotope": "17O", "quadrupole_coupling_size_MHz": 0.643, "highest_NQR_line_MHz": 0.193}}}, "structure": {"cell": {"a": 8.658, "c": 6.198}, "sites": [["Lu", "4d", "1/3", "2/3", 0], ["Lu", "6g", 0.2245, 0, 0.25], ["Sn", "6g", 0.6023, 0, 0.25], ["O", "2b", 0, 0, 0]], "relaxed_in": "r²SCAN", "starting_structure": "a guess, made by putting other elements into a known structure and scaling its cell"}, "ground_state": {"method": "r²SCAN", "program": "dft", "energy_above_hull_meV_per_atom": 26, "magnetic_order": "none"}, "notes_on_the_results": {"notes": ["By Löwdin's projections, O's p orbital along the axis of Vzz holds 1.64 electrons, and the two across it 1.66 each on average. These counts move charge from anions to cations, so they compare only between sites with like neighbours, and to about 0.03 electron. In our tests an imbalance of under 0.2 electron followed the gradient poorly.", "At Lu1, Lu2 and Sn, a coarser mesh of k-points may change the gradient by up to a quarter, or by 0.04 × 10²¹ V/m² where it is small.", "The remaining notes are on the crystal's structure and ground state.", "The crystal lies 26 meV per atom above another structure of this formula, one built by analogy with a form of Ce₅Pb₃O, in space group I4/mcm."]}, "run_times": {"this_property": ["r²SCAN single point with electric field gradients, 2 runs (18 atoms): 33 s (288 k-points) and 56 s (704 k-points) on 16 vCPUs (Intel Xeon).", "r²SCAN single point (18 atoms, 288 k-points): 57 s on 16 vCPUs (Intel Xeon).", "Together these used 39 vCPU-minutes."]}}